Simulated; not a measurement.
{"formula": "Sr2ZnSn2OS6", "space_group": "P-42_1m", "property": "relaxed structure and ground state", "method": {"name": "rev-vdW-DF2", "program": "VASP 6.6.1", "in_general": "The crystal is relaxed with density functional theory in VASP, a plane-wave PAW code, using rev-vdW-DF2, a nonlocal van der Waals functional, with spin. DFT starts from a learned potential's guess (PET-MAD or PET-OMat) where that lies near the starting structure, and from the starting structure too where the guess goes far. A few collinear magnetic orders are tried wherever a moment survives, and the relaxation keeps the starting symmetry unless such an order lowers it. All this is at 0 K, for perfectly ordered crystals, without zero-point energy, spin–orbit coupling or a Hubbard U. VASP gives the energies, forces and stresses, and our own optimiser moves the atoms and the cell, with the stress corrected for the finite cutoff."}, "values": {"volume_Å3_per_atom": 24.74, "density_g_per_cm3": 3.84, "formation_energy_eV_per_atom": -1.296, "band_gap_eV": 1.81, "least_direct_gap_eV": 1.84, "magnetic_order": "none"}, "structure": {"cell": {"a": 9.681, "c": 6.335}, "sites": [["Sr", "4e", 0.1557, 0.6557, 0.4902], ["Zn", "2a", 0, 0, 0], ["Sn", "4e", 0.3658, 0.8658, 0.9297], ["O", "2c", 0, 0.5, 0.2166], ["S", "4e", 0.3655, 0.8655, 0.3008], ["S", "8f", 0.0636, 0.1616, 0.2552]], "relaxed_in": "rev-vdW-DF2", "starting_structure": "a measured one from the Crystallography Open Database", "before_relaxation": {"space_group": "P-42_1m", "cell": {"a": 9.664, "c": 6.33}, "sites": [["Sr", "4e", 0.1571, 0.6571, 0.4916], ["Zn", "2a", 0, 0, 0], ["Sn", "4e", 0.3664, 0.8664, 0.9294], ["O", "2c", 0, 0.5, 0.2106], ["S", "4e", 0.366, 0.866, 0.296], ["S", "8f", 0.0637, 0.1642, 0.2521]]}}, "measured": ["The calculation began from the structure of COD 1566786 (Cheng et al., Chemical Science, 2022, doi:10.1039/D2SC00099G)."], "notes_on_the_results": {"notes": ["Relaxed Sr₂ZnSn₂OS₆: space group P-42_1m, 24 atoms in the primitive cell, 24.74 Å³ per atom, 3.84 g/cm³", "Neighbours: Sr has 1 O at 2.75 Å and 7 S (3 at 3.11, 2 at 3.14 and 2 at 3.16 Å). Zn has 4 S at 2.33 Å [ZnS₄ tetrahedron, angles 92 to 119°]. Sn has 1 O at 2.06 Å and 3 S (1 at 2.35 and 2 at 2.40 Å) [SnOS₃ tetrahedron, angles 97 to 119°]. O has 2 Sn at 2.06 Å (126° apart) and 2 Sr at 2.75 Å. S1 has 1 Sn at 2.35 Å and 3 Sr at 3.11 Å. S2 has 1 Zn at 2.33 Å, 1 Sn at 2.40 Å (Zn–S–Sn 107°) and 2 Sr at 3.14 and 3.16 Å. The shortest Sn–Sn distance is 3.68 Å, Zn–Sn 3.80 Å and Sr–Sn 3.87 Å.", "Formation energy: −1.296 eV per atom, from fcc Sr (space group Fm-3m), hcp Zn (space group P6_3/mmc), grey Sn (space group Fd-3m), O₂ molecules and orthorhombic S₈ (space group Fddd).", "Magnetism: no moments survive from a start with parallel spins.", "Band gap (rev-vdW-DF2): 1.81 eV, indirect, from M to Γ. The least direct gap is 1.84 eV, at Γ."]}, "run_times": {"this_calculation": ["The learned potential PET-MAD, first guess at the structure, which DFT may not use (24 atoms): 14 s on 4 vCPUs (AMD EPYC).", "VASP, rev-vdW-DF2 single point, 2 runs (24 atoms): 2.1 min (8 k-points, spin-polarised, light settings) and 2.5 min (45 k-points) on 32 vCPUs (AMD EPYC).", "The learned potential PET-OMat, finite-difference Hessian to precondition DFT's relaxation (24 atoms): 10 s on 4 vCPUs (AMD EPYC).", "VASP, rev-vdW-DF2 relaxation (24 atoms, 8 k-points, 3 steps): 3.5 min on 32 vCPUs (AMD EPYC).", "VASP, rev-vdW-DF2 single point with band energies (24 atoms, 16 k-points, bands at 50 k-points): 9.2 min on 32 vCPUs (Intel Xeon).", "Together these used 9.2 vCPU-hours."]}}